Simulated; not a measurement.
{"formula": "Cu2(NO3)4·5H2O", "space_group": "C2/c", "property": "band gap", "method": {"name": "HSE06, without phonons or spin–orbit coupling", "program": "dft", "known_error": "In our tests on nine magnetic oxides of copper, HSE06's gap was always wider than the measured one, by 1.4 eV on average."}, "notes": ["Excitations within a partly filled d shell can absorb light far below this gap.", "Coordinates of k are in the reciprocal axes of the conventional cell.", "The remaining notes are on the crystal's structure and ground state.", "r²SCAN+rVV10 can choose the wrong magnetic order, or give one to a crystal that really has none."], "caution": "The crystal's structure or ground state is in some doubt; see the notes after the results.", "values": {"band_gap_eV": 4.32, "gap_type": "indirect, but nearly direct", "valence_top_at": "zone-boundary point k = (0.5, 0.5, 0)", "conduction_bottom_at": "zone-boundary point k = (1, 0, 0)", "least_direct_gap_eV": 4.33, "least_direct_gap_at": "zone-boundary point k = (0.5, 0.5, 0)", "sizes_of_the_largest_moments_within_atomic_spheres_μB": {"Cu": 0.78}}, "structure": {"cell": {"a": 21.932, "b": 4.873, "c": 15.519, "beta": 133.59}, "sites": [["Cu", "8f", 0.1236, 0.0142, 0.0101], ["N", "8f", 0.0964, 0.4236, 0.5875], ["N", "8f", 0.1699, 0.0279, 0.3877], ["H", "8f", -0.0002, 0.2216, 0.8229], ["H", "8f", 0.031, 0.0595, 0.6241], ["H", "8f", 0.0494, 0.4139, 0.2972], ["H", "8f", 0.2258, 0.3799, 0.8397], ["H", "8f", 0.2331, 0.3001, 0.3331], ["O", "4e", 0, 0.5316, 0.25], ["O", "8f", 0.0057, 0.046, 0.861], ["O", "8f", 0.0755, 0.4386, 0.1292], ["O", "8f", 0.088, 0.1585, 0.5837], ["O", "8f", 0.1257, 0.4814, 0.048], ["O", "8f", 0.1575, 0.2685, 0.3978], ["O", "8f", 0.1569, 0.166, 0.9288], ["O", "8f", 0.1954, 0.0313, 0.8392], ["O", "8f", 0.242, 0.0227, 0.6587]], "relaxed_in": "r²SCAN+rVV10", "starting_structure": "a calculated one from the Materials Project"}, "ground_state": {"method": "r²SCAN+rVV10", "program": "dft", "energy_above_hull_meV_per_atom": 0, "band_gap_eV": 1.61, "magnetic_order": "antiferromagnetic", "kind_of_order_is_decided_in_this_method": false}, "notes_on_the_results": {"notes": ["The remaining notes are on the crystal's structure and ground state.", "The magnetic order is undecided, since the lowest states are too close to rank with confidence."]}, "run_times": {"this_property": ["HSE06 single point with band energies (66 atoms, 24 k-points, bands at 3 k-points, spin-polarised): 2.8 min on 32 vCPUs (AMD EPYC)."]}}